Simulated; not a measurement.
{"formula": "Na3AlS3", "space_group": "P2_1/c", "property": "band gap", "method": {"name": "HSE06, without phonons or spin–orbit coupling, but for the values that name the coupling", "program": "dft"}, "notes": ["HSE06's band edges were sought on its k-mesh, at points where the ground state's bands lie at or near their edges, and where its own levels pointed to a narrower gap. So a place that symmetry doesn't fix is usually taken from those bands, and is only rough.", "Coordinates of k are in the reciprocal axes of the conventional cell."], "structure": {"cell": {"a": 7.156, "b": 6.866, "c": 14.49, "beta": 119.14}, "sites": [["Na", "4e", 0.0678, 0.0347, 0.2904], ["Na", "4e", 0.2689, 0.5091, 0.6136], ["Na", "4e", 0.3035, 0.0093, 0.6002], ["Al", "4e", 0.3366, 0.6384, 0.4192], ["S", "4e", 0.0542, 0.7476, 0.9263], ["S", "4e", 0.3438, 0.7362, 0.2752], ["S", "4e", 0.3528, 0.1963, 0.9307]], "relaxed_in": "r²SCAN", "starting_structure": "a calculated one from the Materials Cloud three-dimensional crystals database, as copied in the data set Massive Atomic Diversity"}, "values": {"band_gap_eV": 4.23, "gap_type": "indirect", "valence_top_at": "near k = (0.38, 0, −0.34)", "conduction_bottom_at": "Γ", "least_direct_gap_eV": 4.36, "least_direct_gap_at": "Γ", "band_gap_with_spin_orbit_eV": 4.23}, "ground_state": {"method": "r²SCAN", "program": "dft", "energy_above_hull_meV_per_atom": 0, "band_gap_eV": 3.83, "magnetic_order": "none"}, "notes_on_the_results": {"notes": ["Spin–orbit coupling doesn't change the gap in r²SCAN on this structure, and so is taken not to change HSE06's."], "on_the_method": {"known_error": "In our tests on crystals other than halides to which it gave 4 to 6 eV, HSE06 missed 14 measured band gaps by 0.4 eV on average, nearly always too narrow, and 28 edges of absorption by as much, either way."}}, "run_times": {"this_property": ["HSE06 single point with band energies (28 atoms, 8 k-points, bands at 6 k-points): 57 s on 16 vCPUs (AMD EPYC).", "r²SCAN+SOC single point with band energies (28 atoms, 18 k-points, with a search for the band edges over many further k-points): 25 s on 16 vCPUs (AMD EPYC).", "Together these used 22 vCPU-minutes.", "Of these, the runs added for a study of the band edges with spin–orbit coupling (methods run: r²SCAN+SOC) used 6.7 vCPU-minutes.", "A calculation may also rest on runs that weren't added for it."]}}